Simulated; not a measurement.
{"formula": "BiNiO(AsO4)", "space_group": "P-1", "property": "band gap", "method": {"name": "HSE06, without phonons or spin–orbit coupling, but for the values that name the coupling", "program": "dft", "known_error": "In our tests on 44 magnetic insulators of 3d metals, HSE06 missed the measured gap, mostly an edge of absorption, by 0.7 eV on average, and was usually too wide."}, "notes": ["Whether the gap is direct is judged in the zone of the magnetic cell, which is twice as large as the crystal's primitive cell and folds its bands.", "Excitations within a partly filled d shell can absorb light far below this gap.", "That is with the moments along c, and is only an estimate, since a magnet's band edges may be other states in the two methods.", "The remaining notes are on the crystal's structure and ground state.", "r²SCAN+U can choose the wrong magnetic order, or give one to a crystal that really has none."], "caution": "The crystal's structure or ground state is in some doubt; see the notes after the results.", "structure": {"cell": {"a": 5.249, "b": 6.73, "c": 6.842, "alpha": 111.31, "beta": 107.18, "gamma": 95.77}, "sites": [["Bi", "2i", 0.0948, 0.2656, 0.0345], ["Ni", "2i", 0.3323, 0.8647, 0.7379], ["As", "2i", 0.3419, 0.3127, 0.6109], ["O", "2i", 0.0826, 0.2754, 0.3745], ["O", "2i", 0.2326, 0.1515, 0.7255], ["O", "2i", 0.2691, -0.0013, 0.0475], ["O", "2i", 0.3675, 0.7383, 0.4299], ["O", "2i", 0.4159, 0.5817, 0.7967]], "relaxed_in": "r²SCAN+U (U = 2.4 eV on Ni)", "starting_structure": "a measured one from the Crystallography Open Database"}, "values": {"band_gap_eV": 4.4, "gap_type": "direct", "least_direct_gap_eV": 4.4, "band_gap_with_spin_orbit_eV": 4.18, "sizes_of_the_largest_moments_within_atomic_spheres_μB": {"Ni": 1.73}}, "ground_state": {"method": "r²SCAN+U", "program": "dft", "energy_above_hull_meV_per_atom": 0, "band_gap_eV": 3.6, "band_gap_with_spin_orbit_eV": 3.37, "magnetic_order": "antiferromagnetic"}, "notes_on_the_results": {"notes": ["The gap with spin–orbit coupling is HSE06's, less the 0.22 eV that the coupling takes from the gap in r²SCAN+U on this structure.", "The remaining notes are on the crystal's structure and ground state.", "The ground state's band edges weren't searched for again with spin–orbit coupling, so its gap with that may be too wide."]}, "run_times": {"this_property": ["HSE06 single point with band energies (32 atoms, 18 k-points, bands at 5 k-points, spin-polarised): 14 min on 16 vCPUs (AMD EPYC)."]}}